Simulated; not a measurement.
{"title": "GeHF leaving (*Ge)GeH₂F, on Ge(111), with one H on each top Ge atom", "sort": "elimination of a divalent product", "process": "chemical etching, by neutral molecules or atoms in a vacuum, with no ions, light or solvent", "equation": "(*Ge)GeH₂F → *GeH + GeHF(g)", "notation": "A star marks an atom that is bound to the rest of the solid, a dot a dangling bond, and (g) one molecule or atom in the gas.", "surface": "Ge(111), with one H on each top Ge atom. In place of one H, a further Ge atom with H, H and F was bound to the surface.", "series": [{"series": "A surface atom hands back one end group and leaves with two (the surface: Ge(111), with one H on each top Ge atom; the site: 1; the atom's end groups: H₂F; the atom's bonds to the solid: 1; the added atom: Ge)", "what_changes": "the group that moves", "here": "H"}, {"series": "A surface atom hands back one end group and leaves with two (the surface: Ge(111), with one H on each top Ge atom; the site: 1; the atom's bonds to the solid: 1; the added atom: Ge; the group that moves: H)", "what_changes": "the atom's end groups", "here": "H₂F"}], "method": {"slab": "The slab was cut from the bulk crystal, with 3 bilayers and an H-capped back. The lowest bilayer and its H are held. For this record DFT relaxed all but the 27 held atoms of the slab's 75 (Ge₅₅H₁₉F), in a periodic cell of 12.00 by 12.00 Å at 120° (1.25 nm²) that is 25 Å high. The cell's sides and the held atoms' places were set beforehand, with our DFT code, another plane-wave PAW code.", "dft": "Plane-wave PAW DFT in VASP 6.6.1, with a cutoff of 500 eV, a 2×2 mesh of k-points shifted from Γ by 0.5 and 0.5 of a step, Gaussian smearing of 0.01 eV and a dipole correction. Each gas is one molecule in a box, at the same cutoff. The PAW datasets are VASP's F_GW_new, Ge_GW, Ge_d and H_GW, whose projectors are applied in real space on slabs. Of an element's two, the one with the d shell as valence is for its atoms in the bonds that the search named, those that leave, those bound to N, O or F before the step, and a gas's. Structures were converged on r²SCAN+rVV10's own forces, to 0.045 eV/Å unless a doubt says otherwise, by our optimiser, in which a learned potential only chooses the next point. Each energy is then a single point from a fresh start, with its total moment held at a whole number. Where a closed shell on a slab had orbitals that polarise easily, or a narrow gap, a start with opposed moments was tried too, and a triplet if that won, if the gap was narrow or, in r²SCAN+rVV10, if one atom had filled and empty levels close together. A molecule with a small gap was tried at other total moments. Other methods began from r²SCAN+rVV10's moments, and on a slab kept an open shell's total. The lowest state is given, and that search can miss a lower one. The values in HSE06-D3(BJ), rev-vdW-DF2 and RPBE are such single points on r²SCAN+rVV10's structures, and not those methods' own minima or saddles. RPBE has no dispersion term, so can put a state that dispersion binds, as it does a large adsorbed molecule, far too high. Short launches in RPBE start each run, seed its spins, and print the charges of r²SCAN+rVV10's orbitals, which they then hold still. Their energies and forces, of which VASP can warn, aren't used. HSE06's exact exchange is on VASP's coarser grid (PRECFOCK = Fast), which by an estimate puts about 1% of such cases off by 0.02 to 0.05 eV, or over 10% of a small value.", "search": "Paths were searched with the potential PET-MAD (PET-MAD-S 1.6, learned from r²SCAN without spin), with D3(BJ) added. From 2 choices of reacting atoms it relaxed 107 poses with the bonds half made, tried to climb from 15 of them to saddles, and drove the bonds from 10 other starts, and found 19 paths, repeats included. 5 of the lowest paths were then tried in DFT. The record gives the lowest, preferring those without side reactions. Each saddle has a negative curvature in DFT, and was followed down on both sides. A lower path, or another reaction altogether, may exist. Beside those counts, a second search from 31 new starts, with another learned potential, offered DFT two further paths. The lowest product was also sought by a second search, from new starts.", "clusters": "A value “on a cluster” is the slab's in HSE06-D3(BJ), plus the named method's less HSE06-D3(BJ)'s on H11FGe5, which is cut from each structure around the reacting atoms, with H on its 9 cut bonds. A gas is its own cluster. Those runs are PySCF's, all-electron and scalar-relativistic (X2C), with density fitting and no counterpoise correction. The functionals are in x2c-TZVPPall with added diffuse functions, and the VV10 and rVV10 terms are evaluated on densities that were converged without them. CCSD(T) is on restricted Hartree–Fock orbitals in x2c-TZVPPall, with a frozen core, and without the empty natural orbitals that MP2 and HSE06 hardly fill. MP2 adds those orbitals and the step to x2c-QZVPPall with diffuse functions, without extrapolating. Whatever the cluster leaves out, such as most of a molecule's binding by dispersion, stays the hybrid's. As a test of the cut, the change from r²SCAN+rVV10 to HSE06-D3(BJ) in the barrier differs by 0.04 eV between cluster and slab, or 2% of that value. In six steps of deposition, ωB97M-V's values on a cluster lay a mean 0.07 eV (6%) from its values on the whole slab in our DFT code, mostly binding more, and 0.19 eV (25%) for one adsorption.", "zero_point_terms": "They are harmonic, from the vibrations of 8 atoms at and around the reacting bonds, with all the others held. DFT's are from central differences of 0.03 Å, which soften the turning of an X–H, so that a free H₂'s or HF's reads up to about 200i cm⁻¹. "}, "known_errors": ["Against seven measured activation energies of eliminations from silanes, halodisilanes and germanes in the gas, r²SCAN+rVV10 with zero-point terms was off by 0.18 eV on average (8%), and missed our mark on the changes between like reactions (0.28 eV off, or about 100% of their mean size). On those molecules ωB97M-V (7%) and CCSD(T) (5%) met our marks. Taking SiF₂, SiCl₂, GeCl₂ or GeBr₂ out of a whole dimer on a perfect (100) terrace needed about twice the energy that their measured desorption temperatures imply (2.1 eV or 93% more, for an assumed prefactor of 10¹⁴ per second), which missed our mark, so a real face probably loses them by another route. These checks, and any counts of repeated searches, are from calculations in our DFT code, another code. The quickest 26 of 28 steps that were searched afresh in both codes had the same sort of outcome, though in one a search found only a part of the path. Their r²SCAN+rVV10 barriers and other energies differed by a mean 0.018 eV (under 2%), and by at most 0.05 eV but for two reaction energies (0.13 and 0.28 eV), whose searches probably found different products. The other 2 weren't compared.", "In a random 44 steps with a whole barrier, a harder search from another seed moved that by a mean 0.04 eV (3%), and lowered no highest saddle by over 0.05 eV, but in two it found only a barrier 0.3 or 0.5 eV (5 or 48%) higher. Of eight with a partial or stray path, it lowered one by 1.05 eV (75% of those barriers' mean). Of 11 with no barrier, it gave a saddle in one. ", "Energies are electronic ones, extrapolated to no smearing, with no zero-point, thermal or entropy terms and no spin–orbit coupling. They hold for this slab and coverage, and the slab's size wasn't varied for this case."], "reacting_bonds": {"mechanism_searched": "The reacting Ge atom hands H to the Ge atom below it, and leaves.", "site_and_mechanism": "directly", "bonds_to_form": ["Ge46–H74"], "bonds_to_break": ["Ge72–H74", "Ge72–Ge46"]}, "outcome": "One saddle was found on the path. After that the new bonds are made, but what leaves had to be dragged off, and fell back when it was let go, so the path's end is no minimum. The step's largest rise is from the surface before the step to the products apart.", "values": [{"quantity": "barrier", "definition": "The energy of the saddle less that of the surface before the step.", "eV": {"r²SCAN+rVV10": 1.62, "CCSD(T) on a cluster": 1.82, "HSE06-D3(BJ)": 1.71, "rev-vdW-DF2": 1.46, "RPBE": 1.53, "ωB97M-V on a cluster": 1.78}, "agreement": "The slab's 3 methods with dispersion span 0.25 eV, or 15% of r²SCAN+rVV10's value.", "zero_point_term_to_add_eV": {"r²SCAN+rVV10": -0.08}}, {"quantity": "largest rise", "definition": "Each method's own largest rise from one state to a later one, between the reactants and the products, among the states that it calculated. In r²SCAN+rVV10 it's from the surface before the step to the products apart.", "eV": {"r²SCAN+rVV10": 1.79, "CCSD(T) on a cluster": 1.82, "HSE06-D3(BJ)": 1.84, "rev-vdW-DF2": 1.52, "RPBE": 1.53, "ωB97M-V on a cluster": 1.78}, "agreement": "The slab's 3 methods with dispersion span 0.32 eV, or 18% of r²SCAN+rVV10's value.", "zero_point_term_to_add_eV": {"r²SCAN+rVV10": -0.1}}, {"quantity": "reaction energy", "definition": "The energy of the products apart less that of the surface before the step. It's negative where the step releases energy. The surface after was relaxed from this path's end, and may not be in its lowest form.", "eV": {"r²SCAN+rVV10": 1.79, "CCSD(T) on a cluster": 1.71, "HSE06-D3(BJ)": 1.84, "rev-vdW-DF2": 1.52, "RPBE": 1.11, "ωB97M-V on a cluster": 1.6}, "agreement": "The slab's 3 methods with dispersion agree on the sign, and span 0.32 eV, or 18% of r²SCAN+rVV10's value. RPBE, without dispersion, has the same sign as r²SCAN+rVV10.", "zero_point_term_to_add_eV": {"r²SCAN+rVV10": -0.1}}], "rate_constants": {"about": "log₁₀ of rates in s⁻¹ over one saddle at one site, by harmonic transition-state theory. Each takes its method's energies, and r²SCAN+rVV10's quantum vibrations of the atoms that the zero-point terms cover, with those under 50 cm⁻¹ raised to that. The spread is that of the methods with dispersion. It isn't the whole error, since tunnelling, other paths, anharmonic motion and the other atoms' entropy are left out. None is given where a barrier is too low for the theory, or from a molecule that the method binds by under 3kT. They haven't been checked against measurements, and aren't rates of growth or etching.", "tables": [{"of": "From the surface before the step over the saddle. The products lie above this saddle, so the whole step can be far slower.", "rates": [{"celsius": 25, "log10_per_second": {"r²SCAN+rVV10": -13.4, "CCSD(T) on a cluster": -16.8, "HSE06-D3(BJ)": -14.9, "rev-vdW-DF2": -10.7, "RPBE": -11.9, "ωB97M-V on a cluster": -16.1}, "spread_in_decades": 6.1}, {"celsius": 250, "log10_per_second": {"r²SCAN+rVV10": -2.1, "CCSD(T) on a cluster": -4.0, "HSE06-D3(BJ)": -2.9, "rev-vdW-DF2": -0.5, "RPBE": -1.2, "ωB97M-V on a cluster": -3.6}, "spread_in_decades": 3.5}, {"celsius": 600, "log10_per_second": {"r²SCAN+rVV10": 4.0, "CCSD(T) on a cluster": 2.8, "HSE06-D3(BJ)": 3.5, "rev-vdW-DF2": 4.9, "RPBE": 4.5, "ωB97M-V on a cluster": 3.1}, "spread_in_decades": 2.1}]}]}, "notes": ["Where two minima follow each other on the path, the saddle between them wasn't located. They can differ in conformation or in bonding.", "A separate search over sites and conformers found no product of this equation alone that lies more than 0.05 eV below this path's."], "states": {"about": "All of these are r²SCAN+rVV10's, unless a key names another method. An atom's number is its place in the cell, and a bonded neighbour is any atom within about 1.3 times the sum of the covalent radii, which at a saddle can be a mere contact. Energies count from the surface before the step, with any arriving gas far away. An imaginary wavenumber is from DFT's curvature along a direction that the optimiser's model gave, so its size is roughly a lower limit. Stiff vibrations are the harmonic ones above 1300 cm⁻¹, of the atoms around the reacting bonds alone. A slab's gap and edges are those of the whole thin slab at its k-points, surface states and underside included, so they aren't the material's own. Those points omit Γ, so they can overstate even the slab's gap, and serve only to compare states. Where a molecule has no bound empty level, its LUMO is a state of its box. The dipole is the whole cell's, and is positive where its positive end is on top. Bader's charges are left out where their basins were doubtful, and on a slab with covalent bonds between like atoms, where their signs can mislead. Hirshfeld's are on another scale, and are usually several times smaller. ", "in_order": [{"state": "the surface before the step", "is": "a minimum", "energy_eV": 0.0, "lengths_Å": {"Ge46–H74": 3.38, "Ge72–H74": 1.53, "Ge72–Ge46": 2.42}, "stiff_vibrations_per_cm": [2101, 2124], "bonded_neighbours_Å": {"Ge46": "Ge72 2.42, Ge40 2.44, Ge39 2.44, Ge37 2.44", "Ge72": "H74 1.53, H73 1.53, F75 1.76, Ge46 2.42", "H74": "Ge72 1.53"}, "hirshfeld_charges_e": {"Ge46": 0.0, "Ge72": 0.32, "H74": -0.06}, "gap_eV": {"r²SCAN+rVV10": 1.49, "HSE06-D3(BJ)": 1.82}, "band_edges_from_the_vacuum_eV": {"r²SCAN+rVV10": {"highest_filled": -4.82, "lowest_empty": -3.33}, "HSE06-D3(BJ)": {"highest_filled": -5.0, "lowest_empty": -3.18}}, "dipole_e_Å": -0.09}, {"state": "the path's start", "is": "a minimum", "energy_eV": 0.0, "lengths_Å": {"Ge46–H74": 3.38, "Ge72–H74": 1.53, "Ge72–Ge46": 2.42}}, {"state": "the saddle", "is": "a saddle", "energy_eV": 1.62, "lengths_Å": {"Ge46–H74": 1.98, "Ge72–H74": 1.72, "Ge72–Ge46": 2.51}, "angles_deg": {"Ge72–H74–Ge46": 85, "Ge72–Ge46–H74": 43}, "imaginary_wavenumber_per_cm": 407, "stiff_vibrations_per_cm": [1448, 1983], "bonded_neighbours_Å": {"Ge46": "Ge37 2.44, Ge39 2.45, Ge40 2.47, Ge72 2.51", "Ge72": "H73 1.55, H74 1.72, F75 1.78, Ge46 2.51", "H74": "Ge72 1.72"}, "hirshfeld_charges_e": {"Ge46": 0.07, "Ge72": 0.21, "H74": -0.07}, "gap_eV": {"r²SCAN+rVV10": 1.38, "HSE06-D3(BJ)": 1.73}, "dipole_e_Å": -0.25}, {"state": "intermediate 1", "is": "a minimum", "energy_eV": 1.18, "lengths_Å": {"Ge46–H74": 1.61, "Ge72–H74": 1.9, "Ge72–Ge46": 3.18}}, {"state": "the path's end", "is": "no minimum, but the point to which the atoms were dragged", "energy_eV": 1.6, "lengths_Å": {"Ge46–H74": 1.56, "Ge72–H74": 2.92, "Ge72–Ge46": 4.43}}, {"state": "the surface after the step", "is": "a minimum", "lengths_Å": {"Ge46–H74": 1.54}, "stiff_vibrations_per_cm": [2043], "bonded_neighbours_Å": {"Ge46": "H74 1.54, Ge39 2.44, Ge40 2.44, Ge37 2.44", "H74": "Ge46 1.54"}, "hirshfeld_charges_e": {"Ge46": 0.05, "H74": -0.06}, "gap_eV": {"r²SCAN+rVV10": 1.49, "HSE06-D3(BJ)": 1.82}, "band_edges_from_the_vacuum_eV": {"r²SCAN+rVV10": {"highest_filled": -4.69, "lowest_empty": -3.2}, "HSE06-D3(BJ)": {"highest_filled": -4.87, "lowest_empty": -3.06}}, "dipole_e_Å": 0.0}, {"state": "the leaving gas", "is": "a molecule of GeHF", "stiff_vibrations_per_cm": [1842], "bonded_neighbours_Å": {"Ge72": "H73 1.61, F75 1.76"}, "hirshfeld_charges_e": {"Ge72": 0.39}, "homo_lumo_gap_eV": {"r²SCAN+rVV10": 2.87, "HSE06-D3(BJ)": 3.67}}]}, "structures": {"about": "Positions in Å of the reacting groups and the atoms that hold them, with the vacuum along +z. The minima and saddles are r²SCAN+rVV10's. The slab is periodic in its plane, so two bonded atoms may be printed a cell apart.", "the path's start": "Ge37 2.00 8.09 14.05; Ge39 4.00 4.61 14.06; Ge40 6.01 8.08 14.06; Ge46 4.00 6.93 14.83; Ge72 4.11 6.86 17.25; H73 4.30 8.21 17.94; H74 3.03 6.03 17.94; F75 5.61 5.99 17.57", "the saddle": "Ge37 1.95 8.11 14.05; Ge39 4.00 4.59 14.06; Ge40 6.01 8.09 14.04; Ge46 3.96 6.93 14.79; Ge72 4.19 7.17 17.28; H73 3.02 7.15 18.30; H74 3.05 6.22 16.40; F75 5.18 5.77 17.75", "the surface after the step": "Ge37 2.01 8.08 14.06; Ge39 4.00 4.62 14.06; Ge40 6.00 8.08 14.05; Ge46 4.01 6.93 14.84; H74 4.01 6.93 16.38"}, "run_times": ["relaxations with the learned potential PET-MAD and D3(BJ) (75 atoms): 56 s on 8 vCPUs (AMD EPYC).", "search for the step's paths with the learned potential PET-MAD and D3(BJ) (75 atoms): 1,164 s on 16 vCPUs (AMD EPYC).", "starts for a second search with the learned potential PET-MAD and D3(BJ) (75 atoms): 303 s on 8 vCPUs (AMD EPYC).", "searches for saddles and their ends with a learned potential, and not DFT (75 atoms): 23 s on one shared H100.", "single points on a second search's paths with the learned potential PET-MAD and D3(BJ) (75 atoms): 28 s on 4 vCPUs (AMD EPYC).", "search for the lowest product with the learned potential PET-MAD and D3(BJ) (75 atoms): 82 s on 16 vCPUs (Intel Xeon).", "first guesses at the step's saddles with the learned potential PET-MAD and D3(BJ) (75 atoms): 176 s on 16 vCPUs (Intel Xeon).", "relaxations with a learned potential, and not DFT (72 atoms): 3 s on one shared H100.", "checks of the proposed structures with the learned potential PET-MAD and D3(BJ) (75 atoms): 21 s on 8 vCPUs (Intel Xeon).", "single points of a molecule or a capped cluster in HSE06-D3(BJ), ωB97M-V, r²SCAN+rVV10, in a triple-zeta basis, in PySCF, 4 runs (3 to 17 atoms): 17 to 155 s each on 8 vCPUs (AMD EPYC).", "CCSD(T) of a molecule or a capped cluster in a triple-zeta basis, with MP2 in a quadruple-zeta one, in PySCF, 3 runs (14 to 17 atoms): 288 to 1,846 s each on 16 vCPUs (AMD EPYC).", "CCSD(T) of a molecule or a capped cluster in a triple-zeta basis, with MP2 in a quadruple-zeta one, in PySCF (3 atoms): 14 s on 8 vCPUs (AMD EPYC)."]}